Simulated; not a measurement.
{"material": "Pnma NiGe(001) on Pm-3m NbRh₃(100)", "family": "joints between two conductors", "design": {"substrate": "NbRh3", "film": "NiGe", "fit": 1}, "method": "One abrupt interface between two stoichiometric slabs in vacuum, at 0 K, with the film strained to the substrate. Indices are on the axes of each space group's standard setting. Each crystal was relaxed beforehand in r²SCAN+rVV10 in VASP. The learned potential PET-MAD ranked its faces and endings, and with D3 chose the arrangement, and but for magnetic metals and some other magnets set the film's thinning and inner displacements and each slab's far face, which DFT holds as they are. r²SCAN+rVV10 in our DFT code (PAW, 480 eV, dipole correction) relaxed up to 6 Å on each side of the interface, and the same atoms of each slab alone, for up to three pairs of endings. The values are those of the pair with the highest work of separation less the cost of its two cuts, which is the potential's less what the bare slabs gain in DFT.", "check_against_measurements": {"summary": "The works were compared with published values for 30 pairs. The 6 pairs of solid elements, whose values rest on estimated surface energies, were 0.27 J/m² off (root mean square), but the 24 of a metal on a carbide, nitride or boride, mostly measured as liquid drops and then raised by 28% (the median by which the solid metals' calculated surface energies exceed their liquids' measured surface tensions), were 1.3 J/m² too high on average, and their differences hardly beat predicting none (1.15 against 1.26 J/m²). The work functions of 41 faces, nearly all of elements, were 0.31 eV off, and 0.11 eV too low on average. Works between other compounds, and the distance, are unchecked. About a fifth of the library was added after this comparison: most of its magnets, ordered alloys and semimetals, every crystal of over 24 atoms, and those with Pr, Nd or a noble gas.", "properties": {"work of separation": {"bar": "missed, with an error in a change of 1.18 J/m², against a bar of 0.45 and 1.44 for predicting no change", "least_change_taken_as_resolved": "1.45 J/m²"}, "contact potential": {"bar": "missed, with an error in a change of 0.41 eV, against a bar of 0.30 and 0.82 for predicting no change", "least_change_taken_as_resolved": "0.45 eV"}}}, "warnings": ["Nothing tests how far the two crystals would react in time, or whether this interface could be grown. Other faces, endings or oxygen contents can give very different values."], "caution": "Some of these results are doubtful; see the notes after them.", "substrate": {"formula": "NbRh3", "space_group": "Pm-3m", "lattice_lengths_A": [3.86, 3.86, 3.86], "face": "(100)", "cells_in_the_ending": 1, "outer_planes_before_relaxing": "NbRh, Rh₂ at 1.9 Å", "on_the_relaxed_bare_face": "each element's outermost atom lies at a depth of 0.0 Å for Rh and 0.1 Å for Nb", "bare_work_function_eV": 4.89}, "film": {"formula": "NiGe", "space_group": "Pnma", "lattice_lengths_A": [5.315, 3.426, 5.777], "face": "(001)", "cells_in_the_ending": 1, "outer_planes_before_relaxing": "Ge, Ni at 0.6 Å, Ni at 1.3 Å, Ge at 1.9 Å", "on_the_relaxed_bare_face": "each element's outermost atom lies at a depth of 0.0 Å for Ge and 0.8 Å for Ni", "note": "The lattice lengths are the unstrained crystal's, and the bare levels the strained film's.", "bare_work_function_eV": 4.6}, "fit": "5 cells of NiGe(001) on 6 of NbRh₃(100), with [120] along [012], in 89.4 Å² and 152 atoms; the film is strained by +0.8% and −2.6% in the plane and +1.4% along its normal", "values": {"work_of_separation_J_per_m2": 3.74, "shortest_distance_across_A": 2.32, "contact_potential_eV": -0.29}, "standard_errors": {"work_of_separation_J_per_m2": 0.01, "contact_potential_eV": 0.11, "shortest_distance_across_A": 0.01}, "definitions": {"work_of_separation_J_per_m2": "The energy to part the interface into two relaxed slabs, with the film still strained.", "shortest_distance_across_A": "The shortest distance between an atom of the substrate and one of the film.", "contact_potential_eV": "The film's work function less the substrate's, on the bare faces that join.", "standard_errors": "Rough allowances for tied endings, a field in a slab, charge in r²SCAN's bands or a semimetal's gap on the k-mesh. They aren't statistical, and leave out the method's own error."}, "search": ["the learned potential PET-MAD, with D3's dispersion, relaxed 32 placings of 2 pairs of endings, and has a work of separation of 3.88 J/m² for this one", "NbRh₃ ends, before relaxing and in one cell of its face, in NbRh, Rh₂ at 1.9 Å", "NiGe ends, before relaxing and in one cell of its face, in Ge, Ni at 0.6 Å, Ni at 1.3 Å, Ge at 1.9 Å"], "other_endings": ["in the same DFT with NbRh₃ ending in Rh₂, NbRh at 1.9 Å, which ranks 0.01 J/m² behind: contact potential −0.07 eV and work of separation 3.72 J/m², with a bare work function of 4.67 eV for NbRh₃ and Ge–Rh nearest across (its joined cell's furthest atom, of Ge, moved 1.54 Å; less sure, for a rearranged joined cell)", "another pair of endings ties with the first, in this ranking or in the potential's alone, so its values could have come first"], "bonding": "shortest distance across 2.32 Å (Ge–Rh, the film's atom first); contacts within 1.17 times their covalent radii and 0.7 Å of both atoms' shortest: Ge–Rh 10.1 per nm² at 2.32–2.75 Å, Ni–Rh 12.3 per nm² at 2.57–3.11 Å, Ge–Nb 12.3 per nm² at 2.62–3.26 Å, Ni–Nb 16.8 per nm² at 2.76–3.33 Å", "structure": {"cell_A": [[3.86, 7.719, 0.0], [-7.719, 7.719, 0.0], [0.0, 0.0, 35.84]], "symbols": "Rh Rh Nb Rh Rh Rh Nb Rh Rh Rh Nb Rh Rh Rh Nb Rh Rh Rh Nb Rh Rh Rh Nb Rh Rh Rh Nb Rh Rh Rh Nb Rh Rh Rh Nb Rh Rh Rh Nb Rh Rh Rh Nb Rh Rh Rh Nb Rh Rh Rh Nb Rh Rh Rh Nb Rh Rh Rh Nb Rh Rh Rh Nb Rh Rh Rh Nb Rh Rh Rh Nb Rh Ge Ni Ni Ge Ge Ni Ni Ge Ge Ni Ni Ge Ge Ni Ni Ge Ge Ni Ni Ge Ge Ni Ni Ge Ge Ni Ni Ge Ge Ni Ni Ge Ge Ni Ni Ge Ge Ni Ni Ge Ge Ni Ni Ge Ge Ni Ni Ge Ge Ni Ni Ge Ge Ni Ni Ge Ge Ni Ni Ge Ge Ni Ni Ge Ge Ni Ni Ge Ge Ni Ni Ge Ge Ni Ni Ge Ge Ni Ni Ge", "substrate_atoms": 72, "positions_from_the_learned_potential_A": [[-3.86, 5.79, 7.07], [-1.93, 3.86, 7.07], [0.0, 11.58, 8.83], [-1.93, 5.79, 8.87], [-3.86, 5.79, 10.8], [-1.93, 3.86, 10.81], [-0.01, 11.57, 12.68], [-1.93, 5.78, 12.72], [-3.86, 5.8, 14.68], [-1.97, 3.86, 14.65], [-0.1, 11.53, 16.43], [-1.94, 5.76, 16.59], [-3.86, 9.65, 7.07], [-1.93, 7.72, 7.07], [-3.86, 7.72, 8.83], [-1.93, 9.65, 8.87], [-3.86, 9.65, 10.8], [-1.93, 7.72, 10.81], [-3.85, 7.71, 12.69], [-1.94, 9.65, 12.73], [-3.9, 9.66, 14.62], [-1.91, 7.67, 14.64], [-3.87, 7.87, 16.48], [-1.93, 9.59, 16.4], [-3.86, 13.51, 7.07], [-1.93, 11.58, 7.07], [-3.86, 11.58, 8.83], [-1.93, 13.51, 8.87], [-3.86, 13.51, 10.8], [-1.93, 11.58, 10.81], [-3.87, 11.6, 12.66], [-5.78, 5.8, 12.73], [-3.84, 13.53, 14.68], [-1.95, 11.6, 14.66], [-3.75, 11.43, 16.57], [-5.78, 5.86, 16.61], [0.0, 1.93, 7.07], [-5.79, 7.72, 7.07], [-3.86, 15.44, 8.83], [-5.79, 9.65, 8.87], [0.0, 1.93, 10.8], [-5.79, 7.72, 10.81], [-3.86, 15.42, 12.68], [-5.8, 9.65, 12.71], [0.01, 1.93, 14.64], [-5.81, 7.75, 14.7], [-0.07, 0.2, 16.56], [-5.78, 9.71, 16.73], [0.0, 5.79, 7.07], [-5.79, 11.58, 7.07], [0.0, 3.86, 8.83], [1.93, 5.79, 8.87], [0.0, 5.79, 10.8], [1.93, 3.86, 10.81], [0.01, 3.87, 12.67], [1.93, 5.79, 12.73], [0.01, 5.82, 14.66], [-5.74, 11.57, 14.67], [-0.01, 3.87, 16.33], [2.0, 5.77, 16.51], [0.0, 9.65, 7.07], [1.93, 7.72, 7.07], [0.0, 7.72, 8.83], [1.93, 9.65, 8.87], [0.0, 9.65, 10.8], [1.93, 7.72, 10.81], [-0.01, 7.73, 12.65], [-1.92, 1.93, 12.71], [0.02, 9.6, 14.64], [1.92, 7.72, 14.65], [0.11, 7.54, 16.76], [1.9, 9.62, 16.53], [0.85, 1.75, 28.77], [-3.9, 15.1, 28.19], [-1.17, 1.93, 27.65], [-0.31, 4.07, 27.08], [-0.45, 0.49, 25.98], [0.4, 2.64, 25.37], [-0.75, 4.94, 24.76], [-1.6, 2.78, 24.09], [0.87, 1.77, 23.07], [-3.82, 15.07, 22.35], [-1.12, 1.93, 21.77], [-0.16, 3.97, 20.93], [-0.45, 0.45, 20.0], [0.11, 2.44, 18.87], [-0.3, 5.29, 18.74], [-1.85, 3.62, 18.25], [-1.46, 6.38, 28.77], [-2.35, 4.3, 28.19], [-3.49, 6.57, 27.65], [-2.63, 8.7, 27.08], [-2.77, 5.12, 25.98], [-1.91, 7.27, 25.37], [-3.06, 9.57, 24.76], [-3.92, 7.41, 24.09], [-1.45, 6.41, 23.13], [-2.21, 4.27, 22.37], [-3.48, 6.55, 21.94], [-2.63, 8.49, 20.87], [-2.34, 5.4, 20.23], [-2.03, 7.38, 18.73], [-3.44, 9.51, 18.6], [-3.89, 5.95, 18.25], [-3.78, 11.01, 28.77], [-4.67, 8.93, 28.19], [-5.8, 11.2, 27.65], [2.78, 5.62, 27.08], [-5.08, 9.75, 25.98], [-4.23, 11.91, 25.37], [2.34, 6.49, 24.76], [1.49, 4.33, 24.09], [-3.79, 10.96, 23.1], [-4.65, 8.81, 22.34], [-5.72, 11.18, 21.82], [2.67, 5.7, 21.14], [-5.27, 9.7, 20.03], [-4.18, 11.85, 19.66], [1.99, 6.59, 18.92], [1.72, 4.09, 18.32], [1.62, 7.92, 28.77], [0.73, 5.84, 28.19], [-0.4, 8.11, 27.65], [0.46, 10.25, 27.08], [0.32, 6.67, 25.98], [1.17, 8.82, 25.37], [0.03, 11.12, 24.76], [-0.83, 8.96, 24.09], [1.65, 7.9, 23.06], [0.71, 5.74, 22.43], [-0.41, 8.13, 21.96], [0.53, 10.19, 21.22], [0.09, 7.24, 19.95], [1.41, 9.18, 19.17], [0.01, 11.46, 19.3], [-0.86, 9.48, 18.47], [-4.55, 4.83, 28.77], [-1.58, 10.47, 28.19], [-2.72, 12.74, 27.65], [-5.71, 7.16, 27.08], [-1.99, 11.3, 25.98], [-5.0, 5.73, 25.37], [-6.15, 8.03, 24.76], [-3.14, 13.59, 24.09], [-4.58, 4.78, 23.05], [-1.6, 10.32, 22.38], [-2.81, 12.67, 21.83], [-5.69, 7.08, 21.06], [-2.12, 11.02, 20.21], [-1.82, 13.16, 19.49], [-5.98, 7.9, 18.67], [-3.65, 13.65, 18.28]], "relaxed_positions_A": [[-3.86, 5.79, 7.07], [-1.93, 3.86, 7.07], [0.0, 11.58, 8.83], [-1.93, 5.79, 8.87], [-3.86, 5.79, 10.8], [-1.93, 3.86, 10.81], [-0.0, 11.57, 12.71], [-1.93, 5.78, 12.72], [-3.87, 5.79, 14.69], [-1.98, 3.86, 14.66], [-0.1, 11.54, 16.46], [-1.94, 5.76, 16.59], [-3.86, 9.65, 7.07], [-1.93, 7.72, 7.07], [-3.86, 7.72, 8.83], [-1.93, 9.65, 8.87], [-3.86, 9.65, 10.8], [-1.93, 7.72, 10.81], [-3.85, 7.71, 12.7], [-1.93, 9.65, 12.73], [-3.89, 9.65, 14.64], [-1.92, 7.68, 14.65], [-3.87, 7.84, 16.49], [-1.93, 9.58, 16.45], [-3.86, 13.51, 7.07], [-1.93, 11.58, 7.07], [-3.86, 11.58, 8.83], [-1.93, 13.51, 8.87], [-3.86, 13.51, 10.8], [-1.93, 11.58, 10.81], [-3.87, 11.6, 12.68], [-5.79, 5.79, 12.74], [-3.85, 13.52, 14.69], [-1.96, 11.59, 14.69], [-3.78, 11.43, 16.62], [-5.79, 5.86, 16.62], [0.0, 1.93, 7.07], [-5.79, 7.72, 7.07], [-3.86, 15.44, 8.83], [-5.79, 9.65, 8.87], [0.0, 1.93, 10.8], [-5.79, 7.72, 10.81], [-3.86, 15.41, 12.7], [-5.79, 9.64, 12.71], [0.0, 1.93, 14.64], [-5.81, 7.74, 14.7], [-0.05, 0.17, 16.55], [-5.78, 9.68, 16.69], [0.0, 5.79, 7.07], [-5.79, 11.58, 7.07], [0.0, 3.86, 8.83], [1.93, 5.79, 8.87], [0.0, 5.79, 10.8], [1.93, 3.86, 10.81], [0.01, 3.86, 12.69], [1.93, 5.79, 12.73], [0.01, 5.82, 14.67], [-5.73, 11.57, 14.66], [0.0, 3.87, 16.35], [1.99, 5.75, 16.53], [0.0, 9.65, 7.07], [1.93, 7.72, 7.07], [0.0, 7.72, 8.83], [1.93, 9.65, 8.87], [0.0, 9.65, 10.8], [1.93, 7.72, 10.81], [-0.01, 7.73, 12.68], [-1.93, 1.92, 12.72], [0.01, 9.61, 14.67], [1.92, 7.72, 14.68], [0.09, 7.56, 16.7], [1.92, 9.63, 16.58], [0.9, 1.76, 28.82], [-3.85, 15.12, 28.24], [-1.12, 1.95, 27.69], [-0.26, 4.08, 27.13], [-0.4, 0.5, 26.03], [0.45, 2.66, 25.42], [-0.7, 4.96, 24.81], [-1.55, 2.8, 24.14], [0.91, 1.78, 23.11], [-3.78, 15.07, 22.4], [-1.08, 1.96, 21.81], [-0.14, 4.05, 21.0], [-0.43, 0.47, 20.04], [0.09, 2.31, 18.64], [-0.32, 5.35, 18.79], [-1.84, 3.68, 18.26], [-1.42, 6.39, 28.82], [-2.31, 4.31, 28.24], [-3.44, 6.58, 27.69], [-2.58, 8.72, 27.13], [-2.72, 5.14, 26.03], [-1.87, 7.29, 25.42], [-3.01, 9.59, 24.81], [-3.87, 7.43, 24.14], [-1.42, 6.41, 23.18], [-2.21, 4.26, 22.44], [-3.45, 6.56, 22.0], [-2.58, 8.46, 20.89], [-2.33, 5.43, 20.28], [-2.05, 7.39, 18.68], [-3.39, 9.5, 18.68], [-3.91, 5.94, 18.29], [-3.73, 11.02, 28.82], [-4.62, 8.94, 28.24], [-5.76, 11.21, 27.69], [2.82, 5.63, 27.13], [-5.03, 9.77, 26.03], [-4.18, 11.92, 25.42], [2.39, 6.5, 24.81], [1.54, 4.34, 24.14], [-3.79, 10.96, 23.14], [-4.64, 8.79, 22.36], [-5.7, 11.17, 21.84], [2.68, 5.73, 21.14], [-5.28, 9.69, 20.01], [-4.18, 11.83, 19.69], [1.96, 6.68, 18.93], [1.68, 4.11, 18.39], [1.67, 7.93, 28.82], [0.78, 5.85, 28.24], [-0.35, 8.12, 27.69], [0.51, 10.26, 27.13], [0.37, 6.68, 26.03], [1.22, 8.83, 25.42], [0.07, 11.13, 24.81], [-0.78, 8.97, 24.14], [1.69, 7.93, 23.1], [0.78, 5.76, 22.49], [-0.39, 8.13, 22.01], [0.55, 10.2, 21.27], [0.07, 7.34, 19.95], [1.45, 9.25, 19.22], [0.03, 11.47, 19.35], [-0.82, 9.5, 18.48], [-4.5, 4.85, 28.82], [-1.54, 10.49, 28.24], [-2.67, 12.75, 27.69], [-5.67, 7.17, 27.13], [-1.95, 11.31, 26.03], [-4.95, 5.74, 25.42], [-6.1, 8.04, 24.81], [-3.1, 13.6, 24.14], [-4.57, 4.79, 23.09], [-1.59, 10.33, 22.43], [-2.8, 12.67, 21.86], [-5.66, 7.04, 21.07], [-2.11, 11.0, 20.24], [-1.88, 13.13, 19.46], [-6.01, 7.89, 18.68], [-3.72, 13.64, 18.28]], "largest_force_eV_per_A": 0.037}, "notes_on_the_results": {"warnings": ["The joined cell has rearranged, moving an atom of Ge in NiGe by 1.5 Å, and another search could end elsewhere."]}, "run_times": ["structure search with the learned potential PET-MAD and D3 (152 atoms): 604 s on 16 vCPUs (AMD EPYC).", "r²SCAN+rVV10 relaxation of a slab in our DFT code, 5 runs (72 to 152 atoms): 40 to 445 s each on 16 vCPUs (AMD EPYC).", "r²SCAN+rVV10 single point of a slab in our DFT code, 2 runs (152 atoms): 240 to 400 s each on 60 vCPUs (Intel Xeon).", "r²SCAN+rVV10 single point of a slab in our DFT code, 3 runs (72 to 80 atoms): 38 to 166 s each on 16 vCPUs (AMD EPYC)."]}